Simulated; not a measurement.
{"formula": "GeTaF7", "space_group": "P2_1/m", "property": "electric field gradients and quadrupole couplings", "method": {"name": "r²SCAN+rVV10", "program": "dft", "known_error": "In our tests on 74 crystals, 83 quadrupole couplings of various elements lay typically 10% from the measured ones, and within 25% four times in five, though small ones can be far off."}, "notes": ["The gradients are for atoms at rest. Vzz is the tensor's principal value of largest size. A coupling is the size of eQVzz/h, for the isotope's tabulated quadrupole moment Q (Stone, IAEA, INDC(NDS)-0833, 2021). A site's number counts its element's sites in the structure's order.", "Spin–orbit coupling is left out, which can move the gradients at and beside Ta. In our tests it moved some heavy elements' by next to nothing, and Bi's in Bi₂Se₃ by over half.", "The remaining notes are on the crystal's structure and ground state.", "The gap of a halide in r²SCAN+rVV10 is typically 25 to 35% too narrow, by our tests."], "structure": {"cell": {"a": 4.964, "b": 7.149, "c": 6.554, "beta": 92.58}, "sites": [["Ge", "2e", 0.1206, 0.25, 0.1687], ["Ta", "2e", 0.5538, 0.25, 0.6975], ["F", "2e", 0.3775, 0.25, 0.3977], ["F", "2e", 0.4289, 0.25, 1.0021], ["F", "2e", 0.8414, 0.25, 0.5228], ["F", "4f", 0.2088, 0.5635, 0.1592], ["F", "4f", 0.3137, 0.0485, 0.6944]], "relaxed_in": "r²SCAN+rVV10", "starting_structure": "a guess, made by putting other elements into another crystal's structure, and relaxing or resizing it with learned potentials"}, "values": {"sites": {"Ge": {"Vzz_1e21_V_per_m2": -12.5, "asymmetry": 0.62, "Vzz_axis": "at 39° to its shortest bond (to F)", "isotope": "73Ge", "quadrupole_coupling_size_MHz": 59.1, "highest_NQR_line_MHz": 9.54}, "Ta": {"Vzz_1e21_V_per_m2": 33.3, "asymmetry": 0.64, "isotope": "181Ta", "quadrupole_coupling_size_MHz": 2555, "highest_NQR_line_MHz": 524}, "F1": {"Vzz_1e21_V_per_m2": 15.8, "asymmetry": 0.13}, "F2": {"Vzz_1e21_V_per_m2": 13.9, "asymmetry": 0.29}, "F3": {"Vzz_1e21_V_per_m2": 8.43, "asymmetry": 0.4}, "F4": {"Vzz_1e21_V_per_m2": 10.0, "asymmetry": 0.56}, "F5": {"Vzz_1e21_V_per_m2": 6.53, "asymmetry": 0.56}}}, "ground_state": {"method": "r²SCAN+rVV10", "program": "dft", "energy_above_hull_meV_per_atom": 5, "magnetic_order": "none"}, "notes_on_the_results": {"notes": ["By Löwdin's projections, Ge's p orbital along the axis of Vzz holds 0.47 electrons, and the two across it 0.30 each on average. These counts move charge from anions to cations, so they compare only between sites with like neighbours, and to about 0.03 electron. In our tests an imbalance of under 0.2 electron followed the gradient poorly."]}, "run_times": {"this_property": ["r²SCAN+rVV10 single point with electric field gradients (18 atoms, 180 k-points): 10 s on 16 vCPUs (AMD EPYC).", "r²SCAN+rVV10 single point (18 atoms, 180 k-points): 12 s on 16 vCPUs (AMD EPYC).", "Together these used 5.9 vCPU-minutes."]}}